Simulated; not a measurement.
{"subject": "A step of wet etching: the As–O bond of As(OH)₂–OAs(OH)₂, attacked in water by H₃PO₄, with 3 further water molecules", "context": "The cluster is a free molecule that stands for one site of the native oxide of a III–V compound of As, with no lattice to hold it. The etchant is met in hot phosphoric acid. Clusters and etchants are crossed systematically, so this needn't be a workable etch, and one step's rate isn't a film's etch rate.", "cluster_smiles": "O[As](O)[O:2][As:1](O)O", "etchant_smiles": "[OH:3]P(O)(O)=O", "numbered_atoms": "1 is the centre, 2 leaves it, and 3 or an atom like it attacks. Protons on N, O, S and halogens are free to move, so the names are of the starting forms.", "total_charge": 0, "method": {"search": "A learned potential (OrbMol-v2), with a correction for the solvent that we fitted to DFT, searched at random for the complexes, intermediates and saddles, with protons passing directly or by way of the other molecules. It kept only paths on which the named etchant breaks the named bond, though a water may bind the centre too, and which leave the cluster's other bonds whole. So an attack by another of the molecules, on another bond or on a capping group may be faster. Most of that search ran on a quicker network that we taught to copy the potential, which then refined the lowest. All structures are closed shells, so no path by way of radicals, or of the solid's own electrons and holes, was searched.", "structures_and_vibrations": "B3LYP-D4 in PySCF, in a C-PCM continuum of water with SMD's radii (but at least 2 Å for metals), then converged the lowest candidates, followed each saddle downhill to both its ends by relaxations in short steps, and gave the vibrations, by differences of its forces. Its basis is def2-SVP on H to F, and def2-TZVP on heavier atoms without the main groups' f functions, with diffuse functions on N, chalcogens and halogens. Every structure, vibration and energy here is from DFT or beyond. ", "energies": "Final energies are single points by PySCF, in the def2-TZVPD basis with density fitting, in SMD's continuum of water at 25 °C, with SMD18's radii for Br and I and at least 2 Å for each metal. Elements past Kr have def2's scalar-relativistic core potentials, and there is no other relativity, no spin–orbit coupling and no counterpoise correction. The second continuum is C-PCM, with 1.2 times the van der Waals radii (1.32 Å for H, and at least 2.4 Å for metals) and no surface tensions. The values in a vacuum are on the same structures. There most ions with two or more negative charges don't bind their last electrons, which only the basis holds in. CCSD(T) is a composite estimate of its basis limit in a vacuum, with ωB97M-V's solvation energy added: Hartree–Fock in quadruple zeta, MP2's correlation extrapolated from triple and quadruple zeta (both by PySCF), and Psi4's DLPNO-CCSD(T) less its local MP2 in triple zeta, with its normal cut-offs, but for a tight one on pairs and looser ones on triples. The bases are jun-cc-pV(n+d)Z for H, B to F and Al to Cl, cc-pwCVnZ for the d block, and aug-cc-pwCVnZ less its highest diffuse shell for the heavier p block, with core potentials from Cu on. The d block's outer cores and the heavier p block's d shells are correlated, and other cores are frozen. On 14 small reactions of ours, the local approximation was 0.014 eV (0.6% of their mean size) from canonical CCSD(T) on average, and at most 0.04 eV (3%), and bound every complex a little too weakly.", "charges_and_bond_orders": "Charges, Wiberg's bond orders (both in intrinsic atomic orbitals) and frontier levels are ωB97M-V's in SMD. Atoms are numbered by their lines in that point's own structure, and angles are in degrees.", "free_energies": "A free energy adds to each method's energy the zero-point and thermal terms of a rigid rotor and harmonic oscillator, with Grimme's free-rotor entropy for soft modes, at 1 mol/L. Each state is the lowest arrangement that was found for it, with no symmetry number or entropy of conformers, so values are for one bond. Changes of conformer and of hydrogen bonds, the moves of protons away from an intermediate's centre or within the reactants' and products' complexes, and a metal's uptake of water are all taken to be fast.", "barriers_and_rates": "The barrier is the largest rise in free energy along the path, from the separate reactants, their complex, or any intermediate that is reached before that rise's top. B3LYP-D4, with estimated thermal terms, judges which minima off the path are so reached. But where such a minimum seemed deep enough to raise the barrier, and its way in lay within about 30 kJ/mol of that top, ωB97M-V at 25 °C settles it for all methods. Every method's barrier is along the path that is lowest by ωB97M-V, which needn't be its own lowest. Rates are Eyring's, with no tunnelling or recrossing. The continuum is that of pure water at 25 °C at every temperature, which is a rough stand-in for a hot or concentrated bath, and its own entropy is counted in the energy. Bringing molecules together costs a gas's entropy here, so a barrier from the separate reactants probably grows too fast with temperature, by roughly 15 kJ/mol in 100 K, and these rates give no reliable activation energy."}, "known_errors": "These calculations missed their check against measurements, in every method. On 31 measured rates of molecules in water, ωB97M-V's barriers are 13 kJ/mol (17%) off on average, which is over a hundredfold in rate. It orders 49 of 53 clearly different pairs of molecules' rates rightly, but its differences are about as far off as the measured ones are large. Against 19 etch rates of Si, Ge and their compounds, each taken as one site's barrier, it's 27 kJ/mol (30%) off, and orders only 16 of 21 clear pairs rightly, so it doesn't predict selectivities. Its 22 activation energies are 30 kJ/mol (51%) too low on average. No molecule tested an oxidation, fluoride's attack on Si, or any bond of Si or Ge but Si–O, and nothing tested HfO₂, ZrO₂, a low-k film or any III–V compound but AlN. In our own tests, three new searches in place of the one, with an earlier and less thorough way of following them up, moved 102 barriers by 4 kJ/mol (6%) on average, 13 of them by over 10, and by at most 26. Converging and vibrating the structures again in a triple-zeta basis on every atom moved 21 smaller cases' barriers by 1.2 kJ/mol (1.4%) on average, and by at most 4. The forces leave out the grid's response. Adding it, on a finer grid, moved 34 structures' free energies by 0.3 kJ/mol on average (0.4% of a typical barrier), and by at most 3.", "separate_reactants": {"about": "The zero of every level is the cluster alone at 1 mol/L, and the etchant together with its waters at 1 mol/L, each in the continuum.", "cluster": {"centre": "As5", "centre's_charge": 1.36, "centre's_neighbours": [{"atoms": "As5–O4", "group": "O(As), which leaves", "length_ang": 1.821, "bond_order": 0.78, "charge": -0.9, "hydrogen_bonds_accepted": 0}, {"atoms": "As5–O6", "group": "OH", "length_ang": 1.848, "bond_order": 0.74, "charge": -0.83, "hydrogen_bonds_accepted": 1, "angle_from_the_leaving_atom": 98}, {"atoms": "As5–O7", "group": "OH", "length_ang": 1.797, "bond_order": 0.83, "charge": -0.86, "hydrogen_bonds_accepted": 0, "angle_from_the_leaving_atom": 99}], "highest_filled_eV": -9.56, "lowest_empty_eV": 1.063}, "etchant_with_its_waters": {"molecules": "H₃PO₄ + 3 H₂O", "highest_filled_eV": -11.023, "imaginary_modes_counted_as_real_per_cm": ["14i"]}}, "mechanism": "direct: no adduct of the new group was found to lie on the path", "lowest_path_found": [{"point": "the reactants' complex", "molecules": "As₂H₄O₅ + H₂PO₄⁻ + H₃O⁺ + 2 H₂O", "free_energy_at_25_C_kJ_per_mol": {"ωB97M-V": 34.8, "PBE0-D3(BJ)": 23.1, "r²SCAN-D4": 19.7, "LC-ωPBE-D3(BJ)": 33.2, "ωB97M-V in C-PCM": 57.7}, "energy_without_thermal_terms_by_ωB97M-V_kJ_per_mol": -40.4, "centre": "As5", "centre's_charge": 1.38, "centre's_neighbours": [{"atoms": "As5–O4", "group": "O(As), which leaves", "length_ang": 1.847, "bond_order": 0.72, "charge": -0.87, "hydrogen_bonds_accepted": 1}, {"atoms": "As5–O6", "group": "OH", "length_ang": 1.834, "bond_order": 0.76, "charge": -0.81, "hydrogen_bonds_accepted": 1, "angle_from_the_leaving_atom": 95}, {"atoms": "As5–O7", "group": "OH", "length_ang": 1.794, "bond_order": 0.85, "charge": -0.84, "hydrogen_bonds_accepted": 0, "angle_from_the_leaving_atom": 100}]}, {"point": "saddle 1", "what": "Between the two ends of its descents, As5–O12 forms and As5–O4 breaks.", "unstable_mode_per_cm": "53i", "that_mode_mostly_changes": ["As5–O12", "O4–As5"], "free_energy_at_25_C_kJ_per_mol": {"ωB97M-V": 59.5, "PBE0-D3(BJ)": 59.8, "r²SCAN-D4": 52.6, "LC-ωPBE-D3(BJ)": 65.3, "ωB97M-V in C-PCM": 60.9}, "energy_without_thermal_terms_by_ωB97M-V_kJ_per_mol": 7.6, "centre": "As5", "centre's_charge": 1.38, "centre's_neighbours": [{"atoms": "As5–O4", "group": "OH(As), which leaves", "length_ang": 2.129, "bond_order": 0.39, "charge": -0.77, "hydrogen_bonds_accepted": 0}, {"atoms": "As5–O6", "group": "OH", "length_ang": 1.798, "bond_order": 0.84, "charge": -0.85, "hydrogen_bonds_accepted": 0, "angle_from_the_leaving_atom": 86}, {"atoms": "As5–O7", "group": "OH", "length_ang": 1.793, "bond_order": 0.85, "charge": -0.82, "hydrogen_bonds_accepted": 0, "angle_from_the_leaving_atom": 90}, {"atoms": "As5–O12", "group": "O(P)", "length_ang": 2.318, "bond_order": 0.26, "charge": -1.04, "hydrogen_bonds_accepted": 0, "angle_from_the_leaving_atom": 173}]}, {"point": "the products' complex", "molecules": "AsH₄PO₆ + AsH₃O₃ + 3 H₂O", "free_energy_at_25_C_kJ_per_mol": {"ωB97M-V": 16.1, "PBE0-D3(BJ)": 10.0, "r²SCAN-D4": 7.9, "LC-ωPBE-D3(BJ)": 17.2, "ωB97M-V in C-PCM": 21.7}, "energy_without_thermal_terms_by_ωB97M-V_kJ_per_mol": -48.9, "centre": "As5", "centre's_charge": 1.41, "centre's_neighbours": [{"atoms": "As5–O4", "group": "OH(As), which leaves", "length_ang": 4.763, "bond_order": 0, "charge": -0.81, "hydrogen_bonds_accepted": 1}, {"atoms": "As5–O6", "group": "OH", "length_ang": 1.798, "bond_order": 0.83, "charge": -0.81, "hydrogen_bonds_accepted": 1}, {"atoms": "As5–O7", "group": "OH", "length_ang": 1.778, "bond_order": 0.88, "charge": -0.85, "hydrogen_bonds_accepted": 0}, {"atoms": "As5–O8", "group": "O(P)", "length_ang": 1.913, "bond_order": 0.59, "charge": -0.93, "hydrogen_bonds_accepted": 1}]}], "barrier": {"at_25_C_kJ_per_mol": {"ωB97M-V": 59.5, "PBE0-D3(BJ)": 59.8, "r²SCAN-D4": 52.6, "LC-ωPBE-D3(BJ)": 65.3, "ωB97M-V in C-PCM": 60.9}, "range_over_the_methods_kJ_per_mol": 12.7, "that_range_as_percent_of_ωB97M-V's_barrier": 21, "by_ωB97M-V_it_runs": "from the separate reactants to saddle 1", "its_parts_by_ωB97M-V_kJ_per_mol": {"energy_in_a_vacuum": -50.9, "the_continuum": 58.5, "zero_point_energy": 1.4, "thermal_enthalpy": 4.0, "minus_T_times_entropy": 46.5}, "the_same_rise_by_the_structures'_B3LYP-D4_kJ_per_mol": 52.0}, "rates": [{"celsius": 25, "barrier_by_ωB97M-V_kJ_per_mol": 59.5, "log10_of_the_rate_per_second_with_1_mol_per_L_of_etchant": {"ωB97M-V": 2.4, "PBE0-D3(BJ)": 2.3, "r²SCAN-D4": 3.6, "LC-ωPBE-D3(BJ)": 1.3, "ωB97M-V in C-PCM": 2.1}, "log10_of_the_dilute_rate_constant_from_the_separate_reactants_by_ωB97M-V_L_per_mol_s": 2.4}, {"celsius": 80, "barrier_by_ωB97M-V_kJ_per_mol": 68.9, "log10_of_the_rate_per_second_with_1_mol_per_L_of_etchant": {"ωB97M-V": 2.7, "PBE0-D3(BJ)": 2.6, "r²SCAN-D4": 3.7, "LC-ωPBE-D3(BJ)": 1.8, "ωB97M-V in C-PCM": 2.5}}, {"celsius": 160, "barrier_by_ωB97M-V_kJ_per_mol": 82.4, "log10_of_the_rate_per_second_with_1_mol_per_L_of_etchant": {"ωB97M-V": 3.0, "PBE0-D3(BJ)": 3.0, "r²SCAN-D4": 3.8, "LC-ωPBE-D3(BJ)": 2.3, "ωB97M-V in C-PCM": 2.4}}], "net_reaction": {"about": "That bond's reaction with the neutral reagent, between separate molecules in the continuum with no explicit water, each at 1 mol/L but for water, which is pure. Against eight measured equilibria, ωB97M-V's net reactions are 28 kJ/mol (109%) too favourable for the four in which HF replaces a borate's OH, and 6 (47%) off on average for the rest.", "smiles": "O=P(O)(O)O + O[As](O)O[As](O)O >> O=P(O)(O)O[As](O)O + O[As](O)O", "free_energy_at_25_C_kJ_per_mol": {"ωB97M-V": -15.0, "PBE0-D3(BJ)": -14.0, "r²SCAN-D4": -15.7, "LC-ωPBE-D3(BJ)": -12.5, "CCSD(T)": -14.3, "ωB97M-V in C-PCM": -3.0}, "energy_without_thermal_terms_by_ωB97M-V_kJ_per_mol": -11.2}, "other_saddles_or_held_points": {"about": "These are the structures' own B3LYP-D4 energies, with no thermal terms, above the reactants' complex. None is on the paths above.", "list": [{"between": ["the reactants' complex", "an adduct"], "is_a_saddle": true, "energy_kJ_per_mol": 31.1, "changing_bonds_ang": ["As–O 3.22"]}, {"between": ["an adduct", "a side reaction's product"], "is_a_saddle": true, "energy_kJ_per_mol": 38.5, "changing_bonds_ang": ["O–H 1.25", "O–H 1.17"]}, {"between": ["an adduct", "an adduct"], "is_a_saddle": true, "energy_kJ_per_mol": 95.3, "changing_bonds_ang": ["O–H 2.22"]}]}, "starts_in_the_search": 9576, "series": ["M(OH)₂–OM(OH)₂, in which what changes is the element M", "As(OH)₂–OAs(OH)₂ with each etchant"], "structures_ang": {"the separate cluster": ["O -0.747 1.045 1.390", "As 0.690 1.654 0.398", "O 1.780 0.318 0.911", "O 0.170 0.983 -1.211", "As -0.522 -0.645 -1.642", "O 0.636 -1.676 -0.636", "O -1.847 -0.708 -0.430", "H -1.339 1.792 1.585", "H 1.476 -0.529 0.504", "H 1.302 -2.069 -1.226", "H -1.599 -0.164 0.357"], "the reactants' complex": ["O 2.420 1.336 -0.945", "As 1.072 0.889 -2.157", "O 1.103 -0.887 -1.942", "O -0.224 1.236 -0.927", "As -0.570 2.790 0.010", "O -0.078 2.119 1.645", "O 0.963 3.679 -0.271", "O -1.304 -3.130 -0.198", "P -0.808 -2.009 0.814", "O 0.676 -1.737 0.572", "O -1.603 -0.680 0.378", "O -1.222 -2.403 2.187", "O -2.293 0.900 2.590", "O -1.029 -2.414 -2.729", "O 1.790 0.373 1.380", "H 3.296 1.282 -1.366", "H 1.015 -1.190 -0.991", "H -0.888 1.734 2.083", "H 1.727 3.068 -0.358", "H -1.203 -2.901 -1.173", "H 2.184 0.712 0.512", "H -1.067 -0.028 -0.155", "H -3.094 1.425 2.441", "H -2.248 0.277 1.834", "H -0.238 -1.833 -2.612", "H -0.736 -3.134 -3.309", "H 1.319 -0.521 1.117", "H 1.040 1.047 1.570"], "saddle 1": ["O 1.415 2.072 -1.102", "As 0.787 2.988 0.289", "O 2.408 3.733 0.561", "O 1.050 1.558 1.514", "As 0.467 -0.404 0.929", "O -1.204 0.247 0.813", "O 0.411 -0.903 2.650", "O -2.415 -3.682 -0.732", "P -1.287 -2.567 -0.924", "O -0.432 -3.150 -2.126", "O -1.995 -1.291 -1.302", "O -0.428 -2.455 0.323", "O 1.494 -1.471 -2.729", "O -0.107 2.245 3.818", "O -0.356 0.551 -2.506", "H 0.693 1.570 -1.563", "H 2.316 4.489 1.166", "H -1.658 -0.210 0.060", "H -0.414 -0.611 3.077", "H -2.088 -4.548 -0.435", "H 0.359 -2.565 -2.364", "H -0.754 0.911 -3.312", "H 0.934 -0.657 -2.707", "H 2.111 -1.372 -1.987", "H 0.174 1.673 4.550", "H 0.615 1.792 2.391", "H -1.067 2.115 3.761", "H -1.028 -0.060 -2.111"], "the products' complex": ["O -1.986 -2.351 -2.085", "As -2.838 -1.242 -0.969", "O -1.772 -1.386 0.490", "O -2.068 0.344 -1.560", "As 1.944 -0.589 0.834", "O 0.873 -1.917 0.267", "O 1.454 -0.843 2.524", "O 0.754 0.842 0.387", "P -0.343 1.676 1.137", "O -1.218 2.282 -0.023", "O 0.189 2.737 2.028", "O -1.245 0.680 1.954", "O 0.696 -1.837 -2.405", "O 1.894 1.488 3.850", "O 1.089 0.847 -2.436", "H -1.020 -2.150 -2.203", "H -0.819 -1.619 0.316", "H 0.951 -2.008 -0.723", "H 1.704 -0.047 3.073", "H 1.219 -2.310 -3.069", "H -1.589 1.569 -0.639", "H 1.340 2.041 3.251", "H -2.599 0.700 -2.293", "H 0.871 -0.868 -2.536", "H 2.794 1.834 3.755", "H -1.542 -0.133 1.424", "H 0.339 1.282 -2.870", "H 0.930 0.976 -1.478"]}, "run_times": ["search by a learned potential (OrbMol-v2) plus a model of solvation (28 atoms): 1,036 s on 32 vCPUs (Intel Xeon).", "convergence of saddles, with the descents to their ends, by B3LYP-D4 in C-PCM water, in PySCF, 8 runs (28 atoms): 139 to 4,841 s each on 16 vCPUs (AMD EPYC, Intel Xeon).", "relaxation of the lowest candidates by B3LYP-D4 in C-PCM water, in PySCF, 2 runs (28 atoms): 861 to 1,009 s each on 16 vCPUs (AMD EPYC, Intel Xeon).", "vibrations by B3LYP-D4 in C-PCM water, in PySCF, 3 runs (28 atoms): 973 to 1,358 s each on 32 vCPUs (AMD EPYC, Intel Xeon).", "def2-TZVPD single points in PySCF, in four functionals in SMD water, and in ωB97M-V also in C-PCM and a vacuum, 5 runs (28 atoms): 996 to 1,276 s each on 8 vCPUs (AMD EPYC, Intel Xeon).", "search by a learned potential (OrbMol-v2) plus a model of solvation, 3 runs (11 to 17 atoms): 74 to 428 s each on 16 vCPUs (AMD EPYC, Intel Xeon).", "relaxation of the lowest candidates by B3LYP-D4 in C-PCM water, in PySCF, 5 runs (7 to 17 atoms): 66 to 276 s each on 4 vCPUs (AMD EPYC, Intel Xeon).", "vibrations by B3LYP-D4 in C-PCM water, in PySCF, 3 runs (11 to 17 atoms): 92 to 212 s each on 16 vCPUs (AMD EPYC).", "search by a learned potential (OrbMol-v2) plus a model of solvation, 2 runs (7 to 8 atoms): 149 to 161 s each on 4 vCPUs (AMD EPYC).", "vibrations by B3LYP-D4 in C-PCM water, in PySCF, 2 runs (7 to 8 atoms): 56 to 79 s each on 4 vCPUs (AMD EPYC).", "def2-TZVPD single points in PySCF, in four functionals in SMD water, and in ωB97M-V also in C-PCM and a vacuum, 5 runs (7 to 17 atoms): 75 to 254 s each on 4 vCPUs (AMD EPYC)."]}